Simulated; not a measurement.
{"formula": "In2HfF6", "space_group": "P-3m1", "property": "relaxed structure and formation energy", "method": {"name": "r²SCAN", "program": "dft", "known_error": "On layered and molecular crystals in our tests, it missed measured formation enthalpies by 0.09 eV per atom on average, and without dispersion forces made volumes 4% too large. Its competing phases and elements may have used any of our builds. Put on one zero, their energies agreed within 0.13 meV per atom in nine of ten, but about one magnetic run in fifty ended in another state."}, "notes": ["The values with spin–orbit coupling rest on a further run, with no atom moved. All the others leave it out.", "The hull is built from a list of measured and predicted phases of these elements, in the same method. Most of those were relaxed by a learned potential and then loosely by DFT, which in a few left the potential's cell as it was.", "In our tests the cohesive energies of 22 transition metals missed by 0.4 eV per atom on average, and a compound carries its elements' errors in proportion.", "The formation energy is relative to tetragonal In, hcp Hf and F₂ molecules.", "The gap of a halide in r²SCAN is typically 25 to 35% too narrow, by our tests."], "caution": "Some of these results are doubtful; see the notes after them.", "structure": {"cell": {"a": 5.778, "c": 6.576}, "sites": [["In", "2d", "1/3", "2/3", 0.5873], ["Hf", "1a", 0, 0, 0], ["F", "6i", 0.1625, 0.8375, 0.8223]], "relaxed_in": "r²SCAN", "before_relaxation": {"source": "a calculated one from the Open Quantum Materials Database", "space_group": "P-3m1", "cell": {"a": 5.86, "c": 4.725}, "sites": [["In", "2d", "1/3", "2/3", 0.3431], ["Hf", "1a", 0, 0, 0], ["F", "6i", 0.1627, 0.8373, 0.7611]]}}, "values": {"formation_energy_eV_per_atom": -3.073, "energy_above_hull_meV_per_atom": 27, "cohesive_energy_eV_per_atom": 4.9, "band_gap_eV": 1.29, "gap_is_direct": false, "least_direct_gap_eV": 2.45, "density_g_per_cm3": 4.56, "volume_Å3_per_atom": 21.13, "magnetic_order": "none", "formation_energy_with_spin_orbit_eV_per_atom": -3.069, "band_gap_with_spin_orbit_eV": 1.28, "least_direct_gap_with_spin_orbit_eV": 2.3, "dimensions_of_bonding": 2, "is_polar": false, "nearest_neighbours_Å": {"Hf–F": 2.0, "In–F": 2.3}, "neighbours": {"In": "3 F at 2.30 Å [InF₃ trigonal pyramid]", "Hf": "6 F at 2.00 Å [HfF₆ octahedron]", "F": "1 Hf at 2.00 Å and 1 In at 2.30 Å (Hf–F–In 174°)"}, "shortest_distances_of_other_pairs_Å": {"In–In": 3.53}, "lowest_mixture_of_other_formulas": [{"formula": "InHf3F15", "space_group": "R-3c", "share_of_atoms": 0.704, "formation_energy_eV_per_atom": -3.815, "structure_is_by_analogy": true}, {"formula": "InF2", "space_group": "C2/c", "share_of_atoms": 0.167, "formation_energy_eV_per_atom": -2.498, "structure_is_from": "Alexandria"}, {"formula": "In", "share_of_atoms": 0.13}], "energy_above_that_mixture_meV_per_atom": 27}, "notes_on_the_results": {"notes": ["DFT reaches this structure both by itself and after a learned potential has taken the relaxation's first steps. No distortion of lower symmetry was looked for, except any that an order of spins or orbitals brings, so the crystal may be unstable against one.", "The crystal's relaxation moved far from the starting structure.", "Through its 3 F, In shares corners with 3 Hf. Through its 6 F, Hf shares corners with 6 In.", "The strongest bonds, judged by their lengths, form layers, and the shortest contact between those is In–In at 3.53 Å.", "Another structure of this formula, one from Alexandria in space group C2/m, lies 8 meV per atom above the crystal.", "No moments survive from a start with parallel spins.", "The band gap is indirect, from Γ to K. The least direct gap lies at Γ."]}, "run_times": {"relaxation_and_ground_state": ["The learned potential PET-MAD, first guess at the structure, which DFT may not use (9 atoms): 22 s on 4 vCPUs (AMD EPYC).", "r²SCAN single point, 3 runs (9 atoms): from 5 s (36 k-points) to 10 s (80 k-points, spin-polarised) on 4 vCPUs (AMD EPYC), summing to 24 s.", "r²SCAN relaxation, 4 runs (9 atoms): from 9 s (4×4×4 k-mesh, 2 steps) to 21 s (60 k-points, 13 steps) on 4 vCPUs (AMD EPYC), summing to 57 s.", "r²SCAN relaxation (9 atoms, 288 k-points, 2 steps): 7 s on 16 vCPUs (AMD EPYC).", "r²SCAN single point with band energies, 2 runs (9 atoms, 4×4×4 k-mesh): 8 s (bands at 8 k-points) and 12 s (bands at 58 k-points) on 4 vCPUs (AMD EPYC).", "r²SCAN+SOC single point with band energies (9 atoms, 36 k-points, bands at 10 k-points): 11 s on 4 vCPUs (AMD EPYC).", "Together these used 11 vCPU-minutes."]}}